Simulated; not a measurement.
{"step": "Pt(CH3)3(Cp)* → Pt(CH3)3* + (Cp)*", "covered_by": "CH3*, 6 in the cell, or 3.8 a nm²", "abbreviations": {"Cp": "cyclopentadienyl, C5H5"}, "face": "PtSi(011)", "about": "Part of a network of reactions for the thermal atomic layer deposition of PtSi on itself. The slab was cut from the crystal at rev-vdW-DF2's lattice (a = 5.657, b = 3.626, c = 5.967 Å), and is 8.2 Å thick, with its lowest 50% of atoms held and Si outermost. In rev-vdW-DF2 it had the lowest surface energy of 37 endings of 9 low-index faces that aren't polar, each in its smallest cell, at chemical potentials midway between those of the film's equilibria with its two neighbouring solids. In rev-vdW-DF2's tests of this slab with Cl, CO and an adatom, a finer k-mesh than the energies' moved an energy of adsorption by up to 0.02 eV (1.4%), and more held layers by 0.11 eV (9.7%), where the percentages are of those energies' mean size.", "method": "Plane-wave PAW DFT in our DFT code. rev-vdW-DF2 made the structures and vibrations, from starts that learned potentials proposed, and r²SCAN+rVV10, optB88-vdW and RPBE are single points on those structures. optB88-vdW is close kin to rev-vdW-DF2, so their agreement shows little. RPBE has no dispersion, so it binds large fragments too weakly, to the slab and to each other. A star marks what is adsorbed. Energies are electronic, with no zero-point energy unless they say so. PET-MAD ran with D3 dispersion. The slab is Pt48Si48, with its lowest 48 atoms held, in a cell of 1.58 nm² by 27.5 Å, with a dipole correction. Its k-mesh is 2×2 shifted for structures and 2×2 shifted for energies, which are extrapolated from a Gaussian smearing of 0.2 eV. Each energy had a search for lower electronic states. rev-vdW-DF2's also tested for a magnet, and the other methods have spin only where it found one. In a bond or a structure the slab's atoms are marked (s) and the layer's (l), and z is from the slab's highest atom under the layer alone. Atoms count as bonded within 1.22 times the sum of their covalent radii plus 0.1 Å, and hollows of different stacking aren't told apart. Wavenumbers are with the slab held still, so by the reduced mass the stretch of a bond to one of its atoms is too low, by up to about half where that atom is much the lighter. The layer is held still too, so the stretch of a heavy atom's bond to one of its light atoms can be several times too low. The layer's copies are spectators, and whatever the equation names is added to them. Every structure has that same count, which stay whole on the slab but are arranged anew, and its energy is taken against the layer alone, as its own search arranged it, which needn't be the lowest way. What is added can squeeze the spectators into the rest of a small cell, which can cost more than on a wide face at this coverage. Only a metal atom that is added, bare or in a complex, may bond to spectators, and not if one of its ligands is their like. Any other bond to one counts as another species, and so as another step. Whether such a layer would form, or last at a process's temperature, isn't tested here. Each reactant and product is at its lowest found, in a cell of its own with the whole layer. But Pt(CH3)3(Cp)* was sought by landing the free molecule, so a lower form may lie behind a barrier. A path may pass through such a form, and the values still count from the given one.", "the_layer_alone_in_rev-vdW-DF2": {"copies_by_their_bonds": {"C to 1 Si": 6}}, "search": "The learned potential PET-MAD began 32 scans, tried tops in 64 further arrangements of the spectators, and refined the lowest. DFT tried 3 of its lowest paths, and a lower one may exist. Moves between sites, of the spectators too, are taken to be faster than the step.", "known_errors": ["Against 15 barriers of small molecules on Ru, Rh, Ir and NiAl, derived from measurements (three are those of functionals that match molecular beams, one of them RPBE), the mean absolute error was 0.41 eV (46% of the mean size) in rev-vdW-DF2, 0.50 (55%) in r²SCAN+rVV10, 0.35 (39%) in optB88-vdW and 0.16 (18%) in RPBE. On average rev-vdW-DF2 put the 7 from the gas 0.56 eV (77%) too low, the 5 splittings on the surface 0.29 eV (31%) too low and the 3 recombinations 0.28 eV (22%) too high. In rev-vdW-DF2, 29 differences between them of over 0.2 eV (0.87 on average) were 58% off, and 86% had the right sign. So rev-vdW-DF2 missed our pass mark (0.2 eV and 25%, with differences under 50% off and 85% right in sign). RPBE met it. Trends between faces are barely tested. No measured case had a halogen, a precursor or a large ligand, or was on Mo or a silicide.", "In all 26 whole reactions that were checked against tabulated enthalpies (of metal halides, carbonyls and RuO₄), all four methods put the way from the gaseous precursor to the film too far uphill, by a mean 1.6 to 1.9 eV a molecule (47% to 57% of the mean size). Their spread doesn't show this error, and how it's shared among the steps is unknown.", "That check is of clean faces. Among spectators only two values were checked, water's binding among O on Ru and CO's barrier to burning among O on Rh (with 0.44 of a layer, against the measured 0.5), and the mean absolute error was 0.18 eV (20% of the mean size) in rev-vdW-DF2, 0.33 (37%) in r²SCAN+rVV10, 0.18 (21%) in optB88-vdW and 0.27 (30%) in RPBE. These are too few for a pass.", "A lower arrangement may exist. A fragment that is no step's reactant has seldom had such a start.", "Of 161 random states and tops on covered faces, a search twice as long from another seed found one lower by over 0.1 eV for 29 (18%), by 1.12 eV at most, and only a higher one for 25. It found one for 1 of the 2 that had none.", "In 14 random cases with no spin in the narrower cells, VASP's r²SCAN+rVV10 gave the saddles' heights over their two ends within 0.008 eV of this program's on average (1.0% of their mean size), and 0.04 eV at worst."], "outcome": "The top is a saddle that was converged on DFT's forces, with a negative curvature along its mode. DFT relaxations from its two sides gave the structures before and after it. Those could stop at 0.05 eV/Å, so either may be a shelf and no true minimum.", "top_above_the_reactants_eV": {"covered": {"r²SCAN+rVV10": 1.37, "optB88-vdW": 1.12, "RPBE": 1.38}}, "top_above_the_free_molecule_eV": {"covered": {"r²SCAN+rVV10": -0.56, "optB88-vdW": -0.66, "RPBE": 1.64, "signs": "differ, but only by RPBE's"}}, "entrance": "PET-MAD pressed the molecule through the layer onto the slab and lifted it off in several ways, and DFT relaxed only the highest point of the lowest one or two, with the height of its centre held and springs that keep its bonds from stretching far, which can raise it. A point whose layer then moved by over 0.8 Å is passed over, so the easiest way in may be lower. It lay 4.4 Å from the slab, and at -0.25 eV against the free molecule in rev-vdW-DF2. So no clear barrier over the gas was seen, but the potential may hide one further in.", "rates": {"about": "By transition-state theory, at kT/h over the highest in free energy of the top and the two sides, with no tunnelling, diffusion or count of equivalent paths. Where two fragments meet, a constant is per site, and is to be multiplied by both coverages. The adsorbate's atoms vibrate harmonically on a rigid slab, with imaginary modes and those under 50 cm⁻¹ raised to that, which understates the entropy of what is loosely bound. They leave out the layer's own vibrations and the entropy of its arrangements. The products apart have no energy here, so no rise to them is counted.", "°C": [200, 300, 400], "forward": {"rev-vdW-DF2_zero_point_change_to_the_top_eV": -0.04, "rev-vdW-DF2_prefactor_over_the_top_at_300_°C_per_s": "6.2e+12", "log10_rate_constant_per_s": {"rev-vdW-DF2": [1.0, 3.1, 4.6], "r²SCAN+rVV10": [-1.5, 1.1, 2.8], "optB88-vdW": [1.2, 3.2, 4.7], "RPBE": [-1.6, 0.9, 2.7], "range": [2.8, 2.3, 2.0], "range_without_RPBE": [2.7, 2.1, 1.9]}}, "from_the_gas": {"about": "Of an ideal gas that is trapped at every collision, and then either leaves or takes this step, on 15 sites a nm². It assumes a free way to where the path begins, which may be a ready hole in the layer, so the real chance may be orders of magnitude lower.", "collisions_per_site_and_s_at_10_Pa": [4600.0, 4200.0, 3900.0], "log10_chance_per_collision_if_the_way_in_is_free": {"rev-vdW-DF2": [-2.7, -3.3, -3.8], "r²SCAN+rVV10": [-1.4, -2.3, -2.9], "optB88-vdW": [-0.5, -1.4, -2.1], "RPBE": [-24.8, -21.6, -19.3], "range": [24.3, 20.2, 17.2], "range_without_RPBE": [2.2, 1.9, 1.7]}}}, "in_rev-vdW-DF2": {"apart": {"Pt(CH3)3(Cp)*": "Pt to 1 Si; C to 1 Si"}, "along_the_path": {"before": {"eV_against_the_top_on_the_structures_mesh": -0.32, "parting_Pt1–C20_Å": 2.34, "bonded": "Pt to 2 Si"}, "top": {"eV_against_the_top_on_the_structures_mesh": 0.0, "parting_Pt1–C20_Å": 2.5, "bonded": "Pt to 2 Si"}, "after": {"eV_against_the_top_on_the_structures_mesh": -1.18, "parting_Pt1–C20_Å": 4.46, "bonded": "Pt to 2 Pt and 2 Si; C to 1 Si (×2)"}}, "at_the_top": {"bonds_to_the_slab_Å": {"Pt1–Si(s)": [2.5, 2.54]}, "own_bonds_Å": {"Pt1–C2": 2.11, "Pt1–C6": 2.12, "Pt1–C10": 2.13, "C14–C16": 1.41, "C16–C18": 1.41, "Pt1–C20": 2.5, "C18–C20": 1.47, "C14–C22": 1.41, "C20–C22": 1.42}, "bader_charge_e": -0.49, "bader_charges_e": {"Pt1": 0.11, "C2": -0.08, "C6": -0.12, "C10": -0.1, "C14": -0.05, "C16": -0.05, "C18": -0.19, "C20": -0.13, "C22": -0.04}, "work_function_eV": {"the_layer_alone": 4.23, "with_it": 4.35}, "wavenumbers_cm-1": "50 57 69 84 86 109 124 141 151 155 175 184 202 210 231 235 268 280 472 481 515 574 596 711 738 755 783 790 805 809 815 823 853 861 865 891 979 1010 1046 1054 1109 1160 1180 1220 1232 1303 1325 1397 1402 1404 1414 1417 1420 1423 1433 2936 2938 2942 3031 3034 3039 3042 3043 3044 3064 3078 3102 3116 3128", "to_the_nearest_spectators_Å": ["H12–H(l) 2.24", "H7–H(l) 2.29", "H4–H(l) 2.32"], "structure_Å": "Pt1 0.00 0.00 1.84; C2 1.94 -0.69 2.27; H3 2.06 -0.69 3.36; H4 2.68 -0.02 1.81; H5 2.08 -1.71 1.88; C6 -0.51 -1.40 3.35; H7 -1.60 -1.53 3.34; H8 -0.20 -0.96 4.31; H9 -0.01 -2.36 3.20; C10 0.52 1.56 3.20; H11 -0.01 2.48 2.96; H12 1.60 1.73 3.17; H13 0.24 1.20 4.20; C14 -3.52 0.20 3.92; H15 -3.89 0.10 4.93; C16 -3.88 -0.61 2.82; H17 -4.53 -1.48 2.86; C18 -3.22 -0.14 1.67; H19 -3.03 -0.78 0.81; C20 -2.31 0.94 2.10; H21 -1.96 1.74 1.44; C22 -2.59 1.16 3.47; H23 -2.17 1.95 4.08; Si(s) 0.91 1.46 0.02; Si(s) -0.26 -1.76 0.02; H(l) 2.91 3.33 2.30; H(l) -2.51 -3.29 2.19; H(l) 4.98 -0.26 2.02"}}, "notes": ["Pt(CH3)3(Cp)* is bound differently on the clean face (C to 1 Si), so the two faces' values are of unlike states.", "The clean face's top is no saddle.", "Past the top further bonds part, to give Pt(CH3)2* + (Cp)* + CH3*, so the path doesn't end at the equation's products.", "The two faces' tops are bound in unlike ways, so their difference includes a change of path.", "In RPBE the reactant lies above the free molecule at this structure, so barriers and rates from that state mean little there."], "doubts": ["Some of these results are doubtful; see the notes after them."], "notes_on_the_results": {"doubts": ["On a rigid slab the saddle has no imaginary mode, so its lowest one is left out of the rates."]}, "run_times": ["a search for a fragment's layers with the learned potential PET-MAD (176 atoms): 6,573 s on 16 vCPUs (AMD EPYC).", "anneals by molecular dynamics, and relaxations with a learned potential, and not DFT (120 atoms): 118 s on one shared H100.", "relaxations with a learned potential, and not DFT (120 atoms): 1 s on one shared H100.", "rev-vdW-DF2 relaxation of a slab in our DFT code, 5 runs (120 atoms): 216 to 490 s each on 16 vCPUs (AMD EPYC, Intel Xeon).", "rev-vdW-DF2 single point on a slab in our DFT code, with a search for lower electronic states, 4 runs (120 to 143 atoms): 54 to 1,012 s each on 16 vCPUs (AMD EPYC, Intel Xeon).", "a search for a fragment's poses with the learned potential PET-MAD (119 atoms): 1,479 s on 16 vCPUs (Intel Xeon).", "a search for a step's saddles with the learned potential PET-MAD, 2 runs (119 to 143 atoms): 2,357 to 2,493 s each on 16 vCPUs (AMD EPYC, Intel Xeon).", "a search for a fragment's poses among spectators with the learned potential PET-MAD (143 atoms): 1,593 s on 16 vCPUs (Intel Xeon).", "rev-vdW-DF2 search for a saddle and its ends in our DFT code, with the learned potential PET-MAD choosing the steps, 2 runs (143 atoms): 2,197 to 14,306 s each on 16 vCPUs (Intel Xeon).", "r²SCAN+rVV10 single point on a slab in our DFT code, with a search for lower electronic states, 2 runs (120 to 143 atoms): 208 to 399 s each on 16 vCPUs (AMD EPYC, Intel Xeon).", "optB88-vdW single point on a slab in our DFT code, with a search for lower electronic states, 2 runs (120 to 143 atoms): 77 to 169 s each on 16 vCPUs (Intel Xeon).", "RPBE single point on a slab in our DFT code, with a search for lower electronic states, 2 runs (120 to 143 atoms): 38 to 79 s each on 16 vCPUs (AMD EPYC, Intel Xeon).", "rev-vdW-DF2 relaxation of a held top in our DFT code, with the learned potential PET-MAD choosing the steps (143 atoms): 160 s on 16 vCPUs (Intel Xeon).", "rev-vdW-DF2 force constants of an adsorbate by finite differences in our DFT code, 4 runs (143 atoms): 1,055 to 1,481 s each on 16 vCPUs (Intel Xeon)."]}